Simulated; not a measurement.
{"formula": "BiNbNiSe3", "space_group": "P2_1/m", "property": "optical response and colour of a metal", "method": {"name": "r²SCAN", "program": "dft", "known_error": "In our tests on 21 metals, its reflectance near 633 nm missed the measured one by 4 percentage points in the median, but by 19 to 28 in copper, TiN and AuAl₂, and in an earlier test by 38 in VN."}, "notes": ["The spectrum is that of independent particles, without local fields or spin–orbit coupling. The free electrons' damping isn't calculated, but taken as 0.1 eV. The transitions between bands are smeared by 0.1 eV, and their lifetimes, which would smooth peaks and dips, are left out.", "A reflectance is a flat surface's at normal incidence, and the colour is that of its mirror reflection in daylight. They and ε are means over polarisations. The film is free-standing and has that mean ε, and the sunlight is AM1.5G. The sphere is far smaller than the wavelength, and a value for a range is a mean over photon energy.", "The lowest plasmon is taken as the first energy at which ε₁ rises through zero with an ε₂ under 2, or under 5 if that zero is sharp. The strongest peak of energy loss can lie far higher. Over 8 eV ε₁ often grazes zero, so the plasmon can be many eV wide, and another zero could have counted. Its energy hasn't been tested against measurement."], "structure": {"cell": {"a": 9.141, "b": 3.565, "c": 9.887, "beta": 115}, "sites": [["Bi", "2e", 0.0179, 0.25, 0.3831], ["Ni", "2e", 0.4748, 0.25, 0.0871], ["Nb", "2e", 0.534, 0.25, 0.7087], ["Se", "2e", 0.2557, 0.25, 0.1524], ["Se", "2e", 0.3358, 0.25, 0.8233], ["Se", "2e", 0.6546, 0.25, 0.4987]], "relaxed_in": "r²SCAN", "starting_structure": "a calculated one from the Alexandria database"}, "values": {"unscreened_plasma_energy_of_free_electrons_eV": 2.43, "least_unscreened_plasma_energy_over_polarisations_eV": 1.73, "polarisation_of_plasmon_and_onset": "in the direction in which the crystal conducts best", "lowest_plasmon_eV": 18.45, "interband_onset_eV": null, "reflectance_percent": {"450 nm": 38, "550 nm": 42, "633 nm": 44, "650 nm": 43}, "permittivity_at_633_nm": {"ε1": 6.1, "ε2": 15}, "interband_ε2": {"0.5 eV": 37, "0.75 eV": 30, "1 eV": 15, "1.25 eV": 13, "1.5 eV": 12, "2 eV": 15, "3 eV": 11, "5 eV": 7.3}, "colour_CIELAB": {"L*": 71, "a*": 0, "b*": 5, "C*": 5}, "sunlight_absorbed_by_an_opaque_piece_percent": 55, "daylight_through_a_10_nm_film_percent": 33, "width_of_hyperbolic_range_eV": 0.0, "absorption_of_a_small_sphere_in_water_um2_per_um3": {"400 to 700 nm": 16, "700 to 1350 nm": 6.9}, "mean_interband_ε2_from_800_to_2500_nm": 21}, "ground_state": {"method": "r²SCAN", "program": "dft", "energy_above_hull_meV_per_atom": 90, "magnetic_order": "none"}, "notes_on_the_results": {"notes": ["The free electrons' plasma energy is 2.43 eV (3.2 along b, 2.2 at 5° from a and 1.7 nearly perpendicular to the ab plane). The plasmon is given for light polarised in the direction in which the crystal conducts best. That polarisation's ε₁ first rises through zero at 0.43 eV, but with an ε₂ of 65 that is too damped to count as a plasmon. The lowest zero that is sharp, or has little loss, is the plasmon at 18.45 eV.", "Up to 8 eV, the mean ε₂ of the transitions between bands has a local peak of 39 at 0.6 eV. For light polarised in the direction in which the crystal conducts best, the ε₂ of the transitions between bands is already over 1 at 0.3 eV, the lowest energy that is looked at, so no onset is given. A clear window, in which it stays under 1 just above the plasmon, is looked for only where the plasmon lies under 5 eV.", "At 633 nm, depending on the polarisation, the reflectance runs from 41 to 48%, a contrast of 7 points.", "The absorption of a small sphere of it in water has no strong, clear peak between 0.5 and 5 eV, but rises to 65 μm² per μm³ by 5 eV. The sphere's plasmon needs ε₁ near −3.5 and a small ε₂.", "From 3.10 eV to 5.52 eV, ε₁ is negative for one polarisation and positive for another, and that is the widest of several such stretches. But to count as hyperbolic it has to be larger in size than ε₂ in both, and no such range is 0.05 eV wide. Within that stretch it comes nearest at 5.03 eV, where ε is −1.8 + 4.9i along b and 2.7 + 7.4i at 55° from c."]}, "run_times": {"this_property": ["r²SCAN single point with independent-particle optics (12 atoms, 216 k-points, 108-point k-mesh for the optics, 198 bands, k·p interpolation between the k-points): 90 s on 16 vCPUs (Intel Xeon)."]}}